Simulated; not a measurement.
{"formula": "MgPt2Au", "space_group": "I4/mmm", "property": "optical response and colour of a metal", "method": {"name": "r²SCAN", "program": "dft", "known_error": "In our tests on 21 metals, its reflectance near 633 nm missed the measured one by 4 percentage points in the median, but by 19 to 28 in copper, TiN and AuAl₂, and in an earlier test by 38 in VN."}, "notes": ["The spectrum is that of independent particles, without local fields or spin–orbit coupling. The free electrons' damping isn't calculated, but taken as 0.1 eV. The transitions between bands are smeared by 0.1 eV, and their lifetimes, which would smooth peaks and dips, are left out.", "A reflectance is a flat surface's at normal incidence, and the colour is that of its mirror reflection in daylight. They and ε are means over polarisations. The film is free-standing and has that mean ε, and the sunlight is AM1.5G. The sphere is far smaller than the wavelength, and a value for a range is a mean over photon energy.", "r²SCAN puts the filled d bands of Au too high, so any transitions from them begin too low, in a true metal by some tenths of an eV.", "The lowest plasmon is taken as the first energy at which ε₁ rises through zero with an ε₂ under 2, or under 5 if that zero is sharp."], "values": {"unscreened_plasma_energy_of_free_electrons_eV": 5.94, "polarisation_of_plasmon_and_onset": "none, as they are those of the mean ε", "lowest_plasmon_eV": null, "interband_onset_eV": null, "reflectance_percent": {"450 nm": 52, "550 nm": 56, "633 nm": 61, "650 nm": 62}, "permittivity_at_633_nm": {"ε1": -7.2, "ε2": 16}, "interband_ε2": {"0.5 eV": 33, "0.75 eV": 46, "1 eV": 38, "1.25 eV": 30, "1.5 eV": 24, "2 eV": 15, "3 eV": 12, "5 eV": 6.5}, "plasmonic_quality_−ε1/ε2_at_633_nm": 0.45, "colour_CIELAB": {"L*": 80, "a*": 2, "b*": 3, "C*": 4}, "sunlight_absorbed_by_an_opaque_piece_percent": 35, "daylight_through_a_10_nm_film_percent": 28, "width_of_hyperbolic_range_eV": 0.0, "absorption_of_a_small_sphere_in_water_um2_per_um3": {"400 to 700 nm": 19, "700 to 1350 nm": 4.6}, "mean_interband_ε2_from_800_to_2500_nm": 36}, "structure": {"cell": {"a": 3.993, "c": 8.006}, "sites": [["Mg", "2a", 0, 0, 0], ["Pt", "4d", 0, 0.5, 0.25], ["Au", "2b", 0, 0, 0.5]], "relaxed_in": "r²SCAN", "starting_structure": "a calculated one from the Alexandria database"}, "ground_state": {"method": "r²SCAN", "program": "dft", "energy_above_hull_meV_per_atom": 77, "magnetic_order": "none"}, "notes_on_the_results": {"notes": ["The free electrons' plasma energy is 5.94 eV (6.0 across c and 5.9 along c). The mean ε₁ first rises through zero at 6.40 eV, but with an ε₂ of 4.6 that is too damped to count as a plasmon. With such a loss a zero counts only if its width is under a fifth of its energy, and this one's width is more than that energy. The mean ε has no plasmon up to 24 eV.", "Up to 8 eV, the mean ε₂ of the transitions between bands has a local peak of 47 at 0.7 eV. It is already over 1 at 0.3 eV, the lowest energy that is looked at, so no onset is given.", "At 633 nm, depending on the polarisation, it reflects 58% across c and 65% along c, a contrast of 7 points.", "The absorption of a small sphere of it in water has no strong, clear peak between 0.5 and 5 eV, but rises to 74 μm² per μm³ by 5 eV. The sphere's plasmon needs ε₁ near −3.5 and a small ε₂.", "From 6.14 eV to 6.88 eV, ε₁ is negative for one polarisation and positive for another, and that is the widest of several such stretches. But to count as hyperbolic it has to be larger in size than ε₂ in both, and no such range is 0.05 eV wide. Within that stretch it comes nearest at 6.60 eV, where ε is −0.18 + 4.6i across c and 0.18 + 4.4i along c."]}, "run_times": {"this_property": ["r²SCAN single point with independent-particle optics (4 atoms, 972 k-points, 486-point k-mesh for the optics, 64 bands, k·p interpolation between the k-points): 52 s on 4 vCPUs (Intel Xeon)."]}}